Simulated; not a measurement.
{"layers_of": "B", "formula": "B", "series": "Only the coverage changes.", "face": "Mo(111)", "about": "Part of a network of reactions for the thermal atomic layer deposition of Mo on itself. The slab was cut from the crystal at rev-vdW-DF2's lattice (a = 3.149 Å), and is 9.7 Å thick, with its lowest 50% of atoms held. In rev-vdW-DF2 its surface energy is 8% above that of the lowest face that was tried, (110). In rev-vdW-DF2's tests of this slab with Cl, CO and an adatom, a finer k-mesh than the energies' moved an energy of adsorption by up to 0.03 eV (1.5%), a wider cell (where the site was the same) by 0.010 eV (0.6%), and more held layers by 0.06 eV (3.7%), where the percentages are of those energies' mean size.", "method": "Plane-wave PAW DFT in our DFT code. rev-vdW-DF2 made the structures and vibrations, from starts that learned potentials proposed, and r²SCAN+rVV10, optB88-vdW and RPBE are single points on those structures. optB88-vdW is close kin to rev-vdW-DF2, so their agreement shows little. RPBE has no dispersion, so it binds large fragments too weakly, to the slab and to each other. A star marks what is adsorbed. Energies are electronic, with no zero-point energy unless they say so. PET-MAD ran with D3 dispersion. The slab is Mo84, with its lowest 42 atoms held, in a cell of 1.20 nm² by 25 Å, with a dipole correction. Its k-mesh is 2×2 shifted for structures and 3×3 shifted for energies, which are extrapolated from a Gaussian smearing of 0.2 eV. Each energy had a search for lower electronic states. rev-vdW-DF2's also tested for a magnet, and the other methods have spin only where it found one. Each layer is the lowest that was found with every copy whole and touching the slab, and with no atom of the slab over about 1.8 Å from its site. It has to repeat with the cell, so an order that doesn't fit is missed. Copies may not come within bonding distance, of about 1.25 single bonds, except by metal, Si or B atoms, or as bare P. Nothing here tests a layer against breaking up, or against a compound of the film.", "known_errors": ["Against 9 binding energies of H, O and small molecules on Ru, Rh and Ir, derived from measurements, the mean absolute error was 0.33 eV (29% of the mean size) in rev-vdW-DF2, 0.49 (43%) in r²SCAN+rVV10, 0.33 (29%) in optB88-vdW and 0.29 (25%) in RPBE. In rev-vdW-DF2, all of them were too strong. RPBE's error is mostly that of NH₃ and two alkanes, which it binds too weakly or not at all. In rev-vdW-DF2, 7 differences between them of over 0.2 eV (0.61 on average) were 25% off, and 100% had the right sign. So rev-vdW-DF2 missed our pass mark (0.2 eV and 25%, with differences under 50% off and 85% right in sign). Trends between faces are barely tested. No measured case had a halogen, a precursor or a large ligand, or was on Mo or a compound.", "Against the 7 densest layers seen in vacuum on Ru and Rh, the mean absolute error was 0.10 of a layer (17% of the mean size) in rev-vdW-DF2, 0.14 (23%) in r²SCAN+rVV10, 0.10 (17%) in optB88-vdW and 0.08 (14%) in RPBE. Ours end where one more molecule binds by under 30 kT, partly at assumed temperatures, and Cl's and Br's were 56% and 31% too dense in rev-vdW-DF2, though slow sticking may limit the measured ones. Against 2 measured falls of binding with coverage on Ru, the mean absolute error was 0.18 eV (41% of the mean size) in rev-vdW-DF2, 0.15 (34%) in r²SCAN+rVV10, 0.18 (40%) in optB88-vdW and 0.07 (16%) in RPBE. So rev-vdW-DF2 met our pass mark (20% in the layers, and 0.2 eV and 50% in the falls). No measured case was of a large ligand, or on Mo or a compound.", "For 42 random fragments and faces, a search twice as long from another seed differed by 0.010 eV a copy on average over 216 counts (4% of their mean change with coverage), and 0.24 at worst, where no atom of the slab had moved by over 0.8 Å. Where one had, it was 0.037 eV a copy on average over 69 counts (11% of their mean change with coverage), and 0.23 at worst.", "In 54 random cases with no spin in the narrower cells, VASP's r²SCAN+rVV10 gave the changes in a copy's mean energy with coverage within 0.011 eV of this program's on average (2.4% of their mean size), and 0.05 eV at worst."], "search": "At each count the learned potential PET-MAD began 64 to 128 relaxations, of ordered and random arrangements and of changes to the lowest. Another learned potential also ranked the lowest, with short anneals. DFT relaxed up to 4 of each count, and a lower one may exist.", "reaction": "BH3(g) → B* + 1.5 H2(g)", "how_to_read": "A further copy's energy is the mean for those added since the row before. Structures have z from the clean slab's highest atom. Only the last listed copy vibrates, with everything else still, and it needn't be a typical one.", "clean_face_in_rev-vdW-DF2": {"sides_Å": [[11.78, 0.0], [-5.89, 10.2]], "repeats_of_its_smallest_cell": 7, "work_function_eV": 4.27, "highest_atoms_Å": "Mo 2.52 6.31 -1.44; Mo 5.88 3.40 -1.44; Mo 9.25 0.48 -1.44; Mo -1.69 4.86 -1.44; Mo 1.68 1.94 -1.44; Mo -0.85 9.23 -1.44; Mo 6.72 7.77 -1.44; Mo -0.01 6.80 -0.72; Mo 3.36 3.88 -0.72; Mo 6.73 0.97 -0.72; Mo 7.57 5.34 -0.72; Mo -0.85 2.43 -0.72; Mo -3.37 9.71 -0.72; Mo 4.20 8.26 -0.72; Mo 1.67 8.74 0.00; Mo 5.04 5.83 0.00; Mo 8.41 2.91 0.00; Mo -2.53 7.28 0.00; Mo 0.83 4.37 0.00; Mo 4.20 1.45 0.00; Mo -0.01 0.00 0.00"}, "layers": [{"copies": 1, "per_nm²": 0.8, "each_further_copy_eV": {"rev-vdW-DF2": -1.2, "r²SCAN+rVV10": -1.33, "optB88-vdW": -1.03, "RPBE": -1.04, "range": "0.30 eV, 26% of their mean size (0.30 eV without RPBE)", "signs": "agree"}, "in_rev-vdW-DF2": {"copies_by_their_bonds": {"B to 7 Mo": 1}, "bonds_to_the_slab_Å": {"B–Mo": "2.10 to 2.77"}, "mean_bader_charge_e": -0.78, "work_function_eV": 4.36, "largest_move_of_a_slab_atom_Å": 0.29, "the_last_copy's_wavenumbers_cm-1": "127 138 541", "structure_Å": "B -1.68 4.84 0.38"}}, {"copies": 3, "per_nm²": 2.5, "each_further_copy_eV": {"rev-vdW-DF2": -2.27, "r²SCAN+rVV10": -2.38, "optB88-vdW": -2.07, "RPBE": -2.02, "range": "0.36 eV, 16% of their mean size (0.31 eV without RPBE)", "signs": "agree"}, "mean_of_all_copies_eV": {"rev-vdW-DF2": -1.91, "r²SCAN+rVV10": -2.03, "optB88-vdW": -1.73, "RPBE": -1.7}, "in_rev-vdW-DF2": {"copies_by_their_bonds": {"B to 4 Mo": 3}, "bonds_to_the_slab_Å": {"B–Mo": "2.24 to 2.44"}, "to_the_nearest_other_copy_Å": "1.69", "contacts_of_bonding_length_between_copies": {"B–B": 3}, "mean_bader_charge_e": -0.56, "work_function_eV": 4.47, "largest_move_of_a_slab_atom_Å": 0.16, "the_last_copy's_wavenumbers_cm-1": "433 605 749", "structure_Å": "B 2.84 5.39 0.73; B 3.15 7.05 0.74; B 1.56 6.50 0.74"}}, {"copies": 4, "per_nm²": 3.3, "each_further_copy_eV": {"rev-vdW-DF2": -1.29, "r²SCAN+rVV10": -1.39, "optB88-vdW": -1.12, "RPBE": -1.09, "range": "0.30 eV, 25% of their mean size (0.27 eV without RPBE)", "signs": "agree"}, "mean_of_all_copies_eV": {"rev-vdW-DF2": -1.76, "r²SCAN+rVV10": -1.87, "optB88-vdW": -1.57, "RPBE": -1.55}, "in_rev-vdW-DF2": {"copies_by_their_bonds": {"B to 4 Mo": 4}, "bonds_to_the_slab_Å": {"B–Mo": "2.13 to 2.46"}, "to_the_nearest_other_copy_Å": "1.68 to 3.70", "contacts_of_bonding_length_between_copies": {"B–B": 3}, "mean_bader_charge_e": -0.61, "work_function_eV": 4.57, "largest_move_of_a_slab_atom_Å": 0.26, "the_last_copy's_wavenumbers_cm-1": "199 281 521", "structure_Å": "B 2.83 5.39 0.75; B 3.17 7.04 0.74; B 1.57 6.50 0.75; B 6.11 3.69 0.40"}}, {"copies": 5, "per_nm²": 4.2, "each_further_copy_eV": {"rev-vdW-DF2": -1.82, "r²SCAN+rVV10": -1.89, "optB88-vdW": -1.65, "RPBE": -1.55, "range": "0.34 eV, 20% of their mean size (0.24 eV without RPBE)", "signs": "agree"}, "mean_of_all_copies_eV": {"rev-vdW-DF2": -1.77, "r²SCAN+rVV10": -1.87, "optB88-vdW": -1.59, "RPBE": -1.55}, "in_rev-vdW-DF2": {"copies_by_their_bonds": {"B to 4 Mo": 5}, "bonds_to_the_slab_Å": {"B–Mo": "2.19 to 2.46"}, "to_the_nearest_other_copy_Å": "1.65 to 1.68", "contacts_of_bonding_length_between_copies": {"B–B": 4}, "mean_bader_charge_e": -0.59, "work_function_eV": 4.64, "largest_move_of_a_slab_atom_Å": 0.22, "the_last_copy's_wavenumbers_cm-1": "399 453 743", "structure_Å": "B 3.13 7.05 0.75; B -2.47 5.15 0.61; B 2.83 5.39 0.75; B 1.55 6.48 0.75; B 10.48 3.99 0.59"}}, {"copies": 7, "per_nm²": 5.8, "each_further_copy_eV": {"rev-vdW-DF2": -1.56, "r²SCAN+rVV10": -1.61, "optB88-vdW": -1.39, "RPBE": -1.3, "range": "0.31 eV, 21% of their mean size (0.22 eV without RPBE)", "signs": "agree"}, "mean_of_all_copies_eV": {"rev-vdW-DF2": -1.71, "r²SCAN+rVV10": -1.8, "optB88-vdW": -1.53, "RPBE": -1.48}, "in_rev-vdW-DF2": {"copies_by_their_bonds": {"B to 4 Mo": 7}, "bonds_to_the_slab_Å": {"B–Mo": "2.16 to 2.47"}, "to_the_nearest_other_copy_Å": "1.63 to 1.68", "contacts_of_bonding_length_between_copies": {"B–B": 5}, "mean_bader_charge_e": -0.59, "work_function_eV": 4.8, "largest_move_of_a_slab_atom_Å": 0.23, "the_last_copy's_wavenumbers_cm-1": "437 602 760", "structure_Å": "B 3.74 9.80 0.64; B -1.04 5.56 0.78; B -1.84 9.45 0.65; B -1.39 3.93 0.75; B -0.43 8.62 0.64; B 8.44 0.73 0.60; B -2.64 5.07 0.73"}}, {"copies": 10, "per_nm²": 8.3, "each_further_copy_eV": {"rev-vdW-DF2": -2.01, "r²SCAN+rVV10": -2.11, "optB88-vdW": -1.79, "RPBE": -1.77, "range": "0.34 eV, 18% of their mean size (0.32 eV without RPBE)", "signs": "agree"}, "mean_of_all_copies_eV": {"rev-vdW-DF2": -1.8, "r²SCAN+rVV10": -1.89, "optB88-vdW": -1.61, "RPBE": -1.56}, "in_rev-vdW-DF2": {"copies_by_their_bonds": {"B to 4 Mo": 9, "B to 6 Mo": 1}, "bonds_to_the_slab_Å": {"B–Mo": "2.13 to 2.78"}, "to_the_nearest_other_copy_Å": "1.65 to 3.60", "contacts_of_bonding_length_between_copies": {"B–B": 9}, "mean_bader_charge_e": -0.53, "work_function_eV": 4.94, "largest_move_of_a_slab_atom_Å": 0.29, "the_last_copy_is_bonded": "B to 4 Mo", "the_last_copy's_wavenumbers_cm-1": "433 584 764", "structure_Å": "B 3.64 9.74 0.75; B -1.05 5.58 0.80; B -0.51 8.37 0.76; B -1.37 3.95 0.78; B 8.33 0.72 0.77; B -0.27 10.00 0.80; B 5.69 3.37 0.39; B 9.91 1.19 0.77; B -2.64 5.06 0.75; B -1.84 9.41 0.75"}}, {"copies": 14, "per_nm²": 11.6, "each_further_copy_eV": {"rev-vdW-DF2": -1.73, "r²SCAN+rVV10": -1.77, "optB88-vdW": -1.53, "RPBE": -1.43, "range": "0.34 eV, 21% of their mean size (0.24 eV without RPBE)", "signs": "agree"}, "mean_of_all_copies_eV": {"rev-vdW-DF2": -1.78, "r²SCAN+rVV10": -1.86, "optB88-vdW": -1.59, "RPBE": -1.53}, "in_rev-vdW-DF2": {"copies_by_their_bonds": {"B to 4 Mo": 13, "B to 5 Mo": 1}, "bonds_to_the_slab_Å": {"B–Mo": "2.13 to 2.71"}, "to_the_nearest_other_copy_Å": "1.63 to 1.67", "contacts_of_bonding_length_between_copies": {"B–B": 13}, "mean_bader_charge_e": -0.5, "work_function_eV": 5.13, "largest_move_of_a_slab_atom_Å": 0.24, "the_last_copy_is_bonded": "B to 5 Mo", "the_last_copy's_wavenumbers_cm-1": "217 426 739", "structure_Å": "B 8.31 0.72 0.77; B -2.62 5.01 0.76; B -0.28 10.00 0.79; B -1.33 3.95 0.82; B 9.92 1.14 0.79; B 5.76 7.90 0.81; B -1.82 9.39 0.80; B 3.61 9.73 0.75; B -1.05 5.58 0.77; B -4.45 8.46 0.77; B -0.53 8.34 0.76; B 7.06 6.83 0.81; B 2.40 2.79 0.66; B 1.41 1.50 0.61"}}, {"copies": 17, "per_nm²": 14.1, "mean_of_all_copies_eV": {"rev-vdW-DF2": -1.72, "r²SCAN+rVV10": -1.79, "optB88-vdW": -1.54, "RPBE": -1.48}, "in_rev-vdW-DF2": {"copies_by_their_bonds": {"B to 4 Mo": 10, "B to 5 Mo": 6, "B to 6 Mo": 1}, "bonds_to_the_slab_Å": {"B–Mo": "2.15 to 2.65"}, "to_the_nearest_other_copy_Å": "1.64 to 3.29", "contacts_of_bonding_length_between_copies": {"B–B": 14}, "mean_bader_charge_e": -0.56, "work_function_eV": 5.24, "largest_move_of_a_slab_atom_Å": 0.96, "the_last_copy_is_bonded": "B to 4 Mo", "the_last_copy's_wavenumbers_cm-1": "423 664 806", "structure_Å": "B 6.31 3.38 0.45; B 8.32 0.79 0.75; B -0.92 10.36 0.38; B -1.22 4.06 0.80; B 9.97 1.15 0.75; B 5.76 7.74 0.81; B 1.86 6.98 0.45; B 3.55 9.75 0.73; B -1.08 5.71 0.80; B -4.44 8.37 0.76; B -1.05 8.73 0.47; B 3.02 4.19 1.16; B 1.93 2.93 0.73; B 2.99 5.80 0.66; B 1.67 1.29 0.63; B -4.73 6.71 0.80; B -2.58 5.01 0.78"}}, {"copies": 21, "per_nm²": 17.5, "mean_of_all_copies_eV": {"rev-vdW-DF2": -1.68, "r²SCAN+rVV10": -1.73, "optB88-vdW": -1.49, "RPBE": -1.43}, "in_rev-vdW-DF2": {"copies_by_their_bonds": {"B to 4 Mo": 16, "B to 3 Mo": 4, "B to 5 Mo": 1}, "bonds_to_the_slab_Å": {"B–Mo": "2.19 to 2.74"}, "to_the_nearest_other_copy_Å": "1.62 to 1.78", "contacts_of_bonding_length_between_copies": {"B–B": 26}, "mean_bader_charge_e": -0.41, "work_function_eV": 5.17, "largest_move_of_a_slab_atom_Å": 0.41, "the_last_copy_is_bonded": "B to 4 Mo", "the_last_copy's_wavenumbers_cm-1": "289 590 891", "structure_Å": "B -0.45 8.34 0.80; B -0.73 2.42 1.31; B 2.52 6.03 0.51; B 7.01 6.83 0.81; B 0.90 2.16 0.97; B -1.71 9.41 0.78; B 3.08 4.61 1.22; B -4.44 8.47 0.81; B 9.90 1.20 0.88; B 2.62 2.88 0.95; B -0.11 10.02 0.91; B 6.07 2.96 0.83; B 2.18 1.17 0.81; B 8.25 0.68 0.90; B 6.66 1.36 1.23; B 3.64 9.77 0.79; B 4.47 3.62 0.98; B 5.77 7.95 0.86; B -2.66 5.03 0.82; B -1.07 5.59 0.82; B 10.38 3.95 0.97"}}, {"copies": 28, "per_nm²": 23.3, "each_further_copy_eV": {"rev-vdW-DF2": -1.4, "r²SCAN+rVV10": -1.35, "optB88-vdW": -1.25, "RPBE": -1.13, "range": "0.27 eV, 21% of their mean size (0.15 eV without RPBE)", "signs": "agree"}, "mean_of_all_copies_eV": {"rev-vdW-DF2": -1.61, "r²SCAN+rVV10": -1.63, "optB88-vdW": -1.43, "RPBE": -1.36}, "in_rev-vdW-DF2": {"copies_by_their_bonds": {"B to 4 Mo": 28}, "bonds_to_the_slab_Å": {"B–Mo": "2.24 to 2.67"}, "to_the_nearest_other_copy_Å": "1.67 to 1.69", "contacts_of_bonding_length_between_copies": {"B–B": 42}, "mean_bader_charge_e": -0.36, "work_function_eV": 4.88, "largest_move_of_a_slab_atom_Å": 0.69, "the_last_copy's_wavenumbers_cm-1": "333 678 931", "structure_Å": "B 0.00 6.80 1.37; B 1.58 6.50 0.86; B -0.53 8.32 0.86; B -1.05 5.59 0.86; B -0.21 9.96 0.86; B 2.84 5.41 0.86; B -1.79 9.41 0.86; B 6.73 0.97 1.37; B 4.21 8.26 1.37; B 3.68 9.78 0.86; B 8.31 0.67 0.86; B -1.37 3.95 0.86; B -2.63 5.04 0.86; B 3.36 3.89 1.37; B -3.37 9.72 1.37; B 5.78 7.96 0.86; B 2.31 2.67 0.86; B 9.89 1.21 0.86; B -0.84 2.43 1.37; B -4.42 8.50 0.86; B 7.57 5.35 1.37; B 7.04 6.86 0.86; B 6.52 4.13 0.86; B 0.74 2.12 0.86; B 6.20 2.49 0.86; B 2.00 1.03 0.86; B 4.94 3.58 0.86; B 3.15 7.04 0.86"}}], "denser_layers": "The search stopped at our limit of 24 copies a nm². The last rows may lie past any real saturation.", "unevenness": "In rev-vdW-DF2 these counts lie above patches of a thinner and a denser layer: 4 (0.46 eV a cell), 5 (0.39 eV a cell), 7 (0.78 eV a cell). Either the copies gather into islands, or the denser layer rebuilds the face, or the cell or the search missed a lower arrangement.", "whether_the_methods_agree_on_further_copies": {"margin_eV": 0.05, "on_each_member's_sign": {"agree": 8, "disagree": 0}, "on_each_pair's_order": {"agree": 26, "disagree": 0, "too_close_to_tell": 2}}, "doubts": ["Some of these results are doubtful; see the notes after them."], "notes_on_the_results": {"doubts": ["With 17 in the cell, atoms of the slab move by up to 1.0 Å, which the listed structures don't show. So those energies include a lifting of atoms or a rebuilding of the face, which wasn't searched for itself. They can lie several eV a cell above the lowest, so no further copy's energy is listed between such a row and the next."]}, "run_times": ["a search for a fragment's layers with the learned potential PET-MAD (112 atoms): 1,908 s on 16 vCPUs (Intel Xeon).", "anneals by molecular dynamics, and relaxations with a learned potential, and not DFT, 10 runs (85 to 112 atoms): 75 to 142 s each on one shared H100.", "relaxations with a learned potential, and not DFT, 10 runs (85 to 112 atoms): 1 to 3 s each on one shared H100.", "rev-vdW-DF2 relaxation of a slab in our DFT code, 32 runs (84 to 112 atoms): 71 to 504 s each on 16 vCPUs (AMD EPYC, Intel Xeon).", "rev-vdW-DF2 single point on a slab in our DFT code, with a search for lower electronic states, 12 runs (84 to 112 atoms): 55 to 1,341 s each on 16 vCPUs (AMD EPYC, Intel Xeon).", "r²SCAN+rVV10 single point on a slab in our DFT code, with a search for lower electronic states, 11 runs (84 to 112 atoms): 183 to 615 s each on 16 vCPUs (AMD EPYC, Intel Xeon).", "optB88-vdW single point on a slab in our DFT code, with a search for lower electronic states, 11 runs (84 to 112 atoms): 67 to 285 s each on 16 vCPUs (AMD EPYC, Intel Xeon).", "RPBE single point on a slab in our DFT code, with a search for lower electronic states, 11 runs (84 to 112 atoms): 58 to 177 s each on 16 vCPUs (AMD EPYC, Intel Xeon).", "rev-vdW-DF2 force constants of an adsorbate by finite differences in our DFT code, 10 runs (85 to 112 atoms): 134 to 428 s each on 16 vCPUs (AMD EPYC, Intel Xeon)."]}